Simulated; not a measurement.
{"formula": "V6PdAs", "space_group": "Pm-3", "property": "magnetocrystalline anisotropy and orbital moments", "method": {"name": "r²SCAN with spin–orbit coupling, by second variation with a local stand-in for r²SCAN's exchange–correlation kernel in the spins' response", "program": "dft", "known_error": "We haven't tested its orbital moments against measurements."}, "notes": ["Orbital moments are means over a site's atoms, within atomic spheres, in second variation, and positive where parallel to the atom's spin.", "The finest k-mesh has 432 points, with 70 empty bands and a smearing of 0.1 eV."], "caution": "The crystal's structure or ground state is in some doubt; see the notes after the results.", "structure": {"cell": {"a": 4.757}, "sites": [["V", "6f", 0.2523, 0, 0.5], ["Pd", "1a", 0, 0, 0], ["As", "1b", 0.5, 0.5, 0.5]], "relaxed_in": "r²SCAN", "starting_structure": "a calculated one, made by putting other elements into a structure from the Materials Project or the Crystallography Open Database and relaxing it with the learned potential PET-OMat"}, "values": {"anisotropy_constant_MJ_per_m3": null, "spin_magnetisation_T": 0.31, "orbital_moments_μB": {"spins along a": {"V": -0.003, "Pd": 0.01}}}, "ground_state": {"method": "r²SCAN", "program": "dft", "energy_above_hull_meV_per_atom": 54, "magnetic_order": "ferromagnetic"}, "notes_on_the_results": {"notes": ["Spin–orbit coupling is added to the collinear state by second variation. In r²SCAN the spin moments within atomic spheres are V 0.34, Pd 0.17 μB.", "The crystal and its order are cubic, so to second order in the coupling no direction is favoured. The fourth-order constant that is left isn't calculated. In a metal it is usually some hundredths of a MJ/m³, but can be much more where an atom has a large orbital moment.", "The remaining notes are on the crystal's structure and ground state.", "DFT often gives a metal weak moments that the real one lacks, so this one's may not be real."]}, "run_times": {"this_property": ["r²SCAN single point with force-theorem magnetic anisotropy (8 atoms, 432 k-points, spin-polarised): 36 s on 4 vCPUs (AMD EPYC)."]}}